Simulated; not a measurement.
{"formula": "Na3Ti2VTe6", "space_group": "C2/m", "property": "Bader charges", "method": {"name": "r²SCAN+rVV10, with Bader's analysis of the density", "program": "our DFT code", "known_error": "In our tests on over 100 crystals, our DFT code's and VASP's mean charges of an element differed by 0.01 e in the median, and by about 0.3 e at most, in perchlorates, where our DFT code's match a calculation with all the electrons."}, "notes": ["A Bader charge is not an oxidation state: in a salt it's usually smaller, and in an alloy it also counts how the atoms share the space.", "Our own script averages the atoms' charges, and gives any maximum of the density on a bond between two like atoms of a non-metal or metalloid to those atoms.", "The values leave out spin–orbit coupling.", "The remaining notes are on the crystal's structure and ground state.", "The ground state's two gaps alone don't show whether spin–orbit coupling has inverted the bands.", "r²SCAN+rVV10 can choose the wrong magnetic order, or give one to a crystal that really has none."], "caution": "The crystal's structure or ground state is in some doubt; see the notes after the results.", "values": {"mean_charges_e": {"Na": 0.84, "Ti": 1.5, "V": 1.13, "Te": -1.11}, "mean_basin_volumes_Å3": {"Na": 9.9, "Ti": 11.7, "V": 12.9, "Te": 41.6}}, "structure": {"cell": {"a": 6.946, "b": 12.202, "c": 7.808, "beta": 107.36}, "sites": [["Na", "2a", 0, 0, 0], ["Na", "4g", 0, 0.3244, 0], ["Ti", "4h", 0, 0.1492, 0.5], ["V", "2d", 0, 0.5, 0.5], ["Te", "4i", 0.2484, 0, 0.7282], ["Te", "8j", 0.2336, 0.3305, 0.7058]], "relaxed_in": "r²SCAN+rVV10", "starting_structure": "a calculated one from the Alexandria database"}, "ground_state": {"method": "r²SCAN+rVV10", "program": "our DFT code", "energy_above_hull_meV_per_atom": 0, "magnetic_order": "ferromagnetic", "kind_of_order_is_decided_in_this_method": false}, "notes_on_the_results": {"notes": ["The remaining notes are on the crystal's structure and ground state.", "The magnetic order is undecided, since the lowest states are too close to rank with confidence.", "Calculated moments can open a gap as narrow as this crystal's in one that is really a metal, as r²SCAN's do in TaSe₂, though a real gap may also be wider."]}, "run_times": {"this_property": ["Our DFT code, r²SCAN+rVV10 single point with Bader charges (12 atoms, 160 k-points, spin-polarised): 64 s on 16 vCPUs (Intel Xeon)."]}}